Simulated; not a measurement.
{"formula": "CaC4O4", "space_group": "I4_1/amd", "property": "spin–orbit splittings at the band edges", "method": {"name": "r²SCAN with spin–orbit coupling", "program": "dft", "known_error": "In our tests on 11 semiconductors with no atom heavier than tellurium, r²SCAN's split-off energies were typically 5% under the measured ones (in Carrier and Wei, arXiv:cond-mat/0403409), while its gaps are usually too narrow, and its spin splittings have had only one test against measurement (Sakano et al., arXiv:1205.3005)."}, "notes": ["The bands, and so the gap, were made self-consistent with spin–orbit coupling, with no atom moved.", "The crystal has an inversion, which with time reversal keeps every level twofold, so no band's spins are split.", "Coordinates of k are in the reciprocal axes of the conventional cell.", "The remaining notes are on the crystal's structure and ground state.", "The gap in r²SCAN is typically 20 to 30% too narrow, by our tests."], "structure": {"origin_choice": 2, "cell": {"a": 6.9, "c": 10.211}, "sites": [["Ca", "4a", 0, 0.75, 0.125], ["C", "8e", 0, 0.25, 0.1749], ["C", "8e", 0, 0.25, 0.3159], ["O", "16h", 0, 0.0901, 0.1162]], "relaxed_in": "r²SCAN", "starting_structure": "a calculated one from the Materials Project"}, "values": {"r²SCAN_gap_without_the_coupling_eV": 4.29, "r²SCAN_gap_with_the_coupling_eV": 4.29, "valence_top_at": "near k = (0.4, 0, 0.02)", "conduction_bottom_at": "zone-boundary point k = (0, 0, 1)", "valence_spin_splitting_meV": 0, "valence_spin_splitting_coefficient_α_eV_Å": 0, "conduction_spin_splitting_meV": 0, "conduction_spin_splitting_coefficient_α_eV_Å": 0}, "ground_state": {"method": "r²SCAN", "program": "dft", "energy_above_hull_meV_per_atom": 352, "magnetic_order": "none"}, "notes_on_the_results": {"notes": ["Without the coupling, neither edge is a threefold level that lies clear of the other bands, so no split-off energy is given."]}, "run_times": {"this_property": ["r²SCAN+SOC single point with band energies (18 atoms, 75 k-points, with a search for the band edges over many further k-points): 21 s on 16 vCPUs (AMD EPYC)."]}}